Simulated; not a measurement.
{"formula": "CaNiPd", "space_group": "Imma", "property": "plasma frequency and Fermi velocity", "method": {"name": "r²SCAN", "program": "The DFT code and BoltzTraP2 26.3.1", "known_error": "In our tests on 28 metals, its plasma frequencies missed the measured ones by 13% in the median and were mostly too high, most of all in the magnets Fe and FeSn, at 1.7 and 2.6 times the measured."}, "notes": ["BoltzTraP2 interpolated the bands from 865 irreducible k-points. The sums over the Fermi surface are at 300 K, without spin–orbit coupling. The plasma frequency is Drude's, unscreened. All electrons are taken to have one mean free path λ, which isn't calculated. Correlations that make electrons heavier are left out.", "These are the figures of the magnetic order that is given, and can change much with that order."], "caution": "The crystal's structure or ground state is in some doubt; see the notes after the results.", "structure": {"cell": {"a": 5.057, "b": 5.456, "c": 7.344}, "sites": [["Ca", "4e", 0, 0.25, 0.6197], ["Ni", "4c", 0.25, 0.25, 0.25], ["Pd", "4a", 0, 0, 0]], "relaxed_in": "r²SCAN", "starting_structure": "a calculated one from the Alexandria database"}, "values": {"plasma_frequency_eV": 3.39, "rms_fermi_velocity_1e5_m_per_s": 3.39, "resistivity_times_mean_free_path_1e-16_ohm_m2": 15.9, "lowest_plasma_frequency_eV": 3.26, "highest_plasma_frequency_eV": 3.56, "resistivity_times_mean_free_path_along_best_axis_1e-16_ohm_m2": 14.5, "resistivity_times_mean_free_path_along_worst_axis_1e-16_ohm_m2": 17.1, "spin_polarisation_of_current_percent": 9}, "ground_state": {"method": "r²SCAN", "program": "dft", "energy_above_hull_meV_per_atom": 21, "magnetic_order": "ferromagnetic", "kind_of_order_is_decided_in_this_method": false}, "notes_on_the_results": {"notes": ["The plasma frequency is 3.56 eV along a, 3.35 along c and 3.26 along b, with a root mean square of 3.39.", "The resistivity times λ is 14.5 × 10⁻¹⁶ Ω m² along a, 16.2 along c and 17.1 along b, with a harmonic mean of 15.9.", "The mean plasma frequency is 2.50 eV for the majority spin and 2.29 eV for the minority spin, which add in squares. In these sums the two spins have 0.27 and 0.38 states per eV and atom, with root-mean-square velocities of 3.86 and 3.00 × 10⁵ m/s. With one relaxation time, the current's spin polarisation is 9%, in favour of the majority spin.", "The remaining notes are on the crystal's structure and ground state.", "The magnetic order is undecided, since the lowest states are too close to rank with confidence. DFT often gives a metal weak moments that the real one lacks, so this one's may not be real."]}, "run_times": {"this_property": ["r²SCAN single point with band energies, 6 runs (6 atoms, 10×10×10 k-mesh, spin-polarised): from 16 s to 20 s (both of those: bands at 320 k-points) on 16 vCPUs (AMD EPYC), summing to 1.8 min.", "BoltzTraP2, band interpolation and Boltzmann transport, 3 runs (6 atoms, 13 bands): from 9 s (125 irreducible k-points) to 12 s (865 irreducible k-points) on 4 vCPUs (Intel Xeon), summing to 32 s.", "Together these used 31 vCPU-minutes."]}}